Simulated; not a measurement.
{"formula": "Ba2CaRuO6", "space_group": "Fm-3m", "property": "Bader charges", "method": {"name": "r²SCAN, with Bader's analysis of the density", "program": "our DFT code", "known_error": "In our tests on over 100 crystals, our DFT code's and VASP's mean charges of an element differed by 0.01 e in the median, and by about 0.3 e at most, in perchlorates, where our DFT code's match a calculation with all the electrons."}, "notes": ["A Bader charge is not an oxidation state: in a salt it's usually smaller, and in an alloy it also counts how the atoms share the space.", "Our own script averages the atoms' charges, and gives any maximum of the density on a bond between two like atoms of a non-metal or metalloid to those atoms.", "Electrons between the atoms, as in an electride, count as an atom's unless the density has a maximum there.", "The remaining notes are on the crystal's structure and ground state.", "Without a U, r²SCAN can turn an insulating oxide or halide with moments into a metal.", "r²SCAN can give a metal moments that are too large, or that the real one lacks, and can choose the wrong order."], "caution": "The crystal's structure or ground state is in some doubt; see the notes after the results.", "structure": {"cell": {"a": 8.343}, "sites": [["Ba", "8c", 0.25, 0.25, 0.25], ["Ca", "4a", 0, 0, 0], ["Ru", "4b", 0.5, 0.5, 0.5], ["O", "24e", 0.2707, 0, 0]], "relaxed_in": "r²SCAN", "starting_structure": "a calculated one from the Open Quantum Materials Database"}, "values": {"mean_charges_e": {"Ba": 1.6, "Ca": 1.55, "Ru": 2.27, "O": -1.17}, "mean_basin_volumes_Å3": {"Ba": 22.8, "Ca": 10.6, "Ru": 9.0, "O": 13.3}}, "ground_state": {"method": "r²SCAN", "program": "our DFT code", "energy_above_hull_meV_per_atom": 0, "magnetic_order": "ferromagnetic"}, "notes_on_the_results": {"notes": ["The remaining notes are on the crystal's structure and ground state.", "The crystal's relaxation began in space group I4/m with 10 atoms in the primitive cell, and ended within 0.03 Å of the higher symmetry of space group Fm-3m.", "The Ru ions lie on a symmetry axis and, by a rough count from the net moment, may have their d level partly filled. Uniform strains that split it led to no clearly lower state, but no run started from a Jahn–Teller distortion that alternates from ion to ion. So r²SCAN could have missed a gap that needs such a distortion, or an order of the orbitals or charges.", "The ground state leaves out spin–orbit coupling, which is strong on Ru, and can change or remove the moments, and with them the order and any gap."]}, "run_times": {"this_property": ["Our DFT code, r²SCAN single point with Bader charges (10 atoms, 576 k-points, spin-polarised): 19 s on 16 vCPUs (AMD EPYC)."]}}